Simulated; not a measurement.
{"formula": "K2PbBe2F8", "space_group": "R-3m", "property": "orbital make-up of the electronic states", "method": {"name": "r²SCAN, with Löwdin's projections of the states", "program": "our DFT code", "known_error": "In our tests on 61 crystals, our DFT code and VASP agreed within 0.05 eV on a centre and 1 point on a share nine times in ten, but another choice of orbitals often changes a share by 10 to 60% of itself, and typically moves a centre by 0.1 eV, or by 0.3 for an early metal's d and 0.7 for a metal's p."}, "notes": ["Our DFT code projects the states on free atoms' orbitals, made orthogonal by Löwdin's method, and our own script averages over energy, so counts and shares are approximate.", "A shell's centre is the mean energy of the middle 80% of its filled states, over all its element's atoms, and its marks are the means around their 10% and 90% points. Its count includes its share of the bonds, so a formally empty shell has one too.", "What a shell has below the lowest energy that is counted, as in the 2s bands of N, O and F, is left out, so its count can be short.", "Energies are from the valence-band top, and states are counted down to −12 eV, or −17 for K 3p and Pb 6s. A shell may have gaps between its marks, so its centre is a mean and needn't be a level. Weight in a distant band can pull a mark far out, and the centre too.", "The shares of the highest filled and the lowest empty state are means over any states that are degenerate with them. Those within 0.3 eV can differ, since a flatter band nearby can outweigh that state.", "The rest of the states lies in shells that aren't named, such as most elements' outer s, or in no orbital, as between the atoms. Most metals' empty p shells aren't projected on, so their neighbours' counts and shares take in part of that weight.", "These states are calculated without spin–orbit coupling, which would split Pb 6p.", "The remaining notes are on the crystal's structure and ground state.", "Without spin–orbit coupling, the gap in r²SCAN of a halide of Tl or Pb is typically about 10% too narrow.", "With spin–orbit coupling a gap in r²SCAN is usually too narrow, so it needn't be nearer the real one than the gap without."], "values": {"filled_shells": {"K 3p": {"electrons_per_atom": 6.0, "centre_eV": -9.89, "lower_mark_eV": -10.1, "upper_mark_eV": -9.7}, "Pb 6s": {"electrons_per_atom": 1.9, "centre_eV": -3.91, "lower_mark_eV": -5.7, "upper_mark_eV": -0.1}, "Pb 6p": {"electrons_per_atom": 0.6, "centre_eV": -2.73, "lower_mark_eV": -4.0, "upper_mark_eV": -1.8}, "F 2p": {"electrons_per_atom": 5.7, "centre_eV": -2.1, "lower_mark_eV": -3.7, "upper_mark_eV": -1.0}}, "shares_within_0.3_eV_of_the_valence_band_top_percent": {"F 2p": 68, "Pb 6s": 30, "the rest": 2}, "shares_within_0.3_eV_of_the_conduction_band_bottom_percent": {"Pb 6p": 79, "F 2p": 9, "the rest": 12}, "shares_of_the_highest_filled_state_percent": {"F 2p": 68, "Pb 6s": 31, "the rest": 1}, "shares_of_the_lowest_empty_state_percent": {"Pb 6p": 79, "F 2p": 8, "the rest": 13}}, "structure": {"cell": {"a": 5.401, "c": 20.465}, "sites": [["K", "6c", 0, 0, 0.2025], ["Pb", "3a", 0, 0, 0], ["Be", "6c", 0, 0, 0.403], ["F", "6c", 0, 0, 0.3279], ["F", "18h", 0.1566, 0.8434, 0.5717]], "relaxed_in": "r²SCAN", "starting_structure": "a measured one from the Crystallography Open Database"}, "ground_state": {"method": "r²SCAN", "program": "our DFT code", "energy_above_hull_meV_per_atom": 0, "magnetic_order": "none"}, "notes_on_the_results": {"notes": ["The highest energy at which K 3p holds most of the states is −9.65 eV, and the next band begins 3.80 eV above that."]}, "run_times": {"this_property": ["Our DFT code, r²SCAN single point with density of states (13 atoms, 6×6×6 k-mesh, 12×12×12 k-mesh for the density of states): 13 s on 16 vCPUs (AMD EPYC)."]}}